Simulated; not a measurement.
{"formula": "Hf3ZrAl8", "space_group": "P3m1", "property": "Bader charges", "method": {"name": "r²SCAN, with Bader's analysis of the density", "program": "our DFT code", "known_error": "In our tests on over 100 crystals, our DFT code's and VASP's mean charges of an element differed by 0.01 e in the median, and by about 0.3 e at most, in perchlorates, where our DFT code's match a calculation with all the electrons."}, "notes": ["Sites are numbered by element in the order of the structure's list, and are given only where an element's atoms differ by 0.05 e or more.", "A Bader charge is not an oxidation state: in a salt it's usually smaller, and in an alloy it also counts how the atoms share the space.", "Our own script averages the atoms' charges, and gives any maximum of the density on a bond between two like atoms of a non-metal or metalloid to those atoms.", "Electrons between the atoms, as in an electride, count as an atom's unless the density has a maximum there.", "The values leave out spin–orbit coupling."], "structure": {"cell": {"a": 5.245, "c": 8.668}, "sites": [["Hf", "1a", 0, 0, 0], ["Hf", "1a", 0, 0, 0.3707], ["Hf", "1b", "1/3", "2/3", 0.4982], ["Zr", "1b", "1/3", "2/3", 0.8709], ["Al", "1c", "2/3", "1/3", 0.4348], ["Al", "1c", "2/3", "1/3", 0.9354], ["Al", "3d", 0.4958, 0.5042, 0.1856], ["Al", "3d", 0.8375, 0.1625, 0.6842]], "relaxed_in": "r²SCAN", "starting_structure": "a calculated one from the Alexandria database"}, "values": {"mean_charges_e": {"Hf": 0.88, "Zr": 0.98, "Al": -0.45}, "charges_of_unlike_sites_e": {"Al1": -0.27, "Al2": -0.28, "Al3": -0.51, "Al4": -0.51}, "mean_basin_volumes_Å3": {"Hf": 17.7, "Zr": 16.9, "Al": 17.1}}, "ground_state": {"method": "r²SCAN", "program": "our DFT code", "energy_above_hull_meV_per_atom": 1, "magnetic_order": "none"}, "repeats": [{"of": "Bader's analysis", "report": ["The program critic2 divided VASP's r²SCAN density of our DFT code's structure among the atoms by Bader's method.", "Bader charges, in e, as each element's mean: Hf +0.86 and Zr +0.99.", "The density has maxima away from the nuclei, whose 0.82 electrons per formula unit belong to no atom.", "Some are so faint that a small change of the density could remove them. Al has −0.34 e with them and about −0.45 without, so its charge is not settled."]}], "run_times": {"this_property": ["Our DFT code, r²SCAN single point with Bader charges (12 atoms, 450 k-points): 44 s on 4 vCPUs (AMD EPYC)."]}}